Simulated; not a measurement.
{"formula": "YSc2InO", "space_group": "P4/mmm", "property": "surface energy and work function", "of": {"face": "(1 0 0)", "terminations": ["YScO, with ScIn at 2.24 Å beneath it as cut", "ScIn, with YScO at 2.24 Å beneath it as cut"]}, "method": {"name": "r²SCAN on a slab", "program": "dft", "known_error": "In our r²SCAN tests, work functions were 0.2 eV too low on average and up to 0.7 (37 faces of 16 crystals), and five elements' mean surface energies within 21% of measurement; compounds' are untested."}, "notes": ["The surface stress is rough: in our test on one face of a metal, it went from 0.8 to 1.9 N/m with the mesh and the thickness.", "The slab's two sides differ, so its energy and stress are their means, and any pair of numbers is in the order of the terminations.", "The slab is bare and stoichiometric. A learned potential (PET-OMat) chose its cut and starting positions, from which r²SCAN relaxed it, with its middle held. A reconstruction may have been missed, and no other thickness was tried."], "structure": {"cell": {"a": 4.484, "c": 4.714}, "sites": [["Y", "1a", 0, 0, 0], ["Sc", "2e", 0, 0.5, 0.5], ["In", "1c", 0.5, 0.5, 0], ["O", "1b", 0, 0, 0.5]], "relaxed_in": "r²SCAN", "starting_structure": "a calculated one from the Alexandria database", "slab": {"atoms": 15, "thickness_A": 13.5, "surface_cell": {"a": 4.48, "b": 4.71, "gamma": 90.0}}}, "values": {"mean_surface_energy_J_per_m2": 1.21, "work_function_eV": [3.09, 3.37], "mean_tensile_surface_stress_averaged_over_directions_N_per_m": 2.2, "outer_atoms_move_out_from_slab_middle_A": [{"Y": 0.12, "Sc": -0.09, "O": -0.02}, {"Sc": 0.01, "In": -0.05}]}, "ground_state": {"method": "r²SCAN", "program": "dft", "energy_above_hull_meV_per_atom": 35, "magnetic_order": "none"}, "notes_on_the_results": {"notes": ["The cut breaks 9.5 Sc–In (3.25 Å), 9.5 Sc–Sc (3.17 Å), 9.5 Y–In (3.17 Å), 9.5 Y–Sc (3.25 Å) and 4.7 Sc–O (2.24 Å) bonds per nm², for the two new faces together."]}, "run_times": {"this_property": ["The learned potential PET-OMat, first guess at the structure, which DFT may not use (5 atoms): 11 s on 4 vCPUs (AMD EPYC).", "The learned potential PET-OMat, screening and relaxations of candidate slabs, 3 runs (at most 112 atoms): from 36 s (1 face) to 3.2 min (12 faces) on 16 vCPUs (AMD EPYC), summing to 4.5 min.", "r²SCAN relaxation in a fixed cell, 5 runs (cell with vacuum): from 34 s (15 atoms, 81 k-points, 4 steps) to 3.8 min (50 atoms, 30 k-points, 6 steps) on 16 vCPUs (Intel Xeon), summing to 8.8 min.", "r²SCAN single point, 4 runs: from 21 s (5 atoms, 2,366 k-points) to 78 s (15 atoms, 169 k-points, cell with vacuum) on 4 vCPUs (Intel Xeon), summing to 2.7 min.", "r²SCAN single point, 5 runs: from 38 s (15 atoms, 156 k-points, cell with vacuum) to 5.2 min (50 atoms, 63 k-points, cell with vacuum) on 16 vCPUs (Intel Xeon), summing to 10 min.", "Together these used 6.5 vCPU-hours.", "These runs were for 5 cuts of its faces together."]}}